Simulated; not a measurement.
{"material": "amorphous Si₂₂As₈Te₇₀", "family": "selector and phase-change alloys", "design": {"base": "Te", "second": "Si", "second_percent": 22, "third": "As", "third_percent": 8, "fourth": null, "fourth_percent": 0}, "nominal_atomic_percent": {"As": 8.0, "Si": 22.0, "Te": 70.0}, "method": "A learned potential (a NEP) cooled 6 melts of about 100 atoms (starting temperature 1200 K) at 0.7 K/ps, under 0.3 GPa, and another, PET-MAD, annealed them. r²SCAN+rVV10 then relaxed each glass's atoms and volume at 0 K. The melts were cooled under a load, which was chosen to bring six trial glasses near their measured densities. So fast a quench leaves more disorder than a real glass has, and the composition may really crystallise or unmix. VASP then calculated the cells in r²SCAN+rVV10 at one k-point, without spin. A cell counts as relaxed if no force is over 0.15 eV/Å. A learned potential proposes how the ions follow a strain or a field, and directions in which it slides are pinned. That can leave one cell's modulus a fifth too high. The moduli are Voigt's averages, an upper bound. Neighbours are counted within 0.4 Å of the sum of their covalent radii but not across four-membered rings, and their means are over the atoms. The mean bond length averages each kind of bond's median. The formation energy is from the elements' crystals and molecules, whose runs had their own cutoff and k-meshes, with no correction. The electrons' responses are plain r²SCAN's. The spectrum is of independent electrons on a finer mesh, with the empty bands raised by HSE06's shift. Tauc's line is fitted where α is 100,000 to 400,000 per cm. The index is at 1550 nm, from that spectrum alone. The index leaves out the defects' absorption, below the Tauc gap or under 0.25 eV in r²SCAN. A nearly gapless cell's index can be a fifth from the others'.", "check_against_measurements": {"summary": "Against measurements on chalcogenide films and glasses, this method's mean error, and its root-mean-square error in a change, were: density 3% low and 4% (32 cases, and 1 with no value); Young's modulus 14% low and 20% (32 cases); index 7% high and 11% (18 cases); dielectric constant κ 4% high and 24% (8 cases, and 2 with no value); Tauc gap 22% low and 29% (27 cases). Over amorphous materials of all sorts, they were 1% high and 2% for 50 bond lengths, and 1% high and 13% for 53 coordination numbers. Between like materials the Tauc gap did no better than predicting no change. There were too few cases to judge dielectric constant κ. No formation energy or thermal conductivity was compared.", "properties": {"density": {"bar": "met", "least_change_taken_as_resolved": "10%"}, "Young's modulus": {"bar": "missed, with an error in a change of 20%, against a bar of 13% and 44% for predicting no change", "least_change_taken_as_resolved": "22%"}, "refractive index": {"bar": "missed, with an error in a change of 11%, against a bar of 3.5% and 22% for predicting no change", "least_change_taken_as_resolved": "13%"}, "mean bond length": {"bar": "missed, with an error in a change of 2.7% among films, against a bar of 2% and 22% for predicting no change", "least_change_taken_as_resolved": "4%"}, "mean coordination number": {"bar": "missed, with an error in a change of 13% (15% among films), against a bar of 10% and 69% for predicting no change", "least_change_taken_as_resolved": "17%"}}, "failed": {"Tauc gap, between like materials": "an error in a change of 29%, against a bar of 9% and 24% for predicting no change"}}, "remarks": ["Tauc's line is fitted to the cells' mean r²SCAN spectrum of independent electrons, raised by that much, where α is 100,000 to 400,000 cm⁻¹."], "density_g_per_cm3": {"mean": 4.832, "standard_error": 0.023, "cells": 6}, "youngs_modulus_gpa": {"mean": 18.62, "standard_error": 0.504, "cells": 6}, "refractive_index": {"mean": 3.727, "standard_error": 0.082, "cells": 4}, "static_dielectric_constant": {"mean": 18.706, "standard_error": 0.266, "cells": 2}, "tauc_gap_ev": {"mean": 0.825, "standard_error": 0.052, "cells": 4}, "mean_coordination": {"mean": 2.57, "standard_error": 0.019, "cells": 6}, "mean_bond_length_angstrom": {"mean": 2.6, "standard_error": 0.002, "cells": 6}, "formation_energy_ev_per_atom": {"mean": 0.052, "standard_error": 0.002, "cells": 6}, "reuss_lower_bound_on_youngs_modulus_gpa": 16.791, "neighbours": {"As": {"As": {"number": 0.458, "median_distance_angstrom": 2.497}, "Si": {"number": 1.104, "median_distance_angstrom": 2.398}, "Te": {"number": 1.417, "median_distance_angstrom": 2.651}}, "Si": {"As": {"number": 0.402, "median_distance_angstrom": 2.398}, "Si": {"number": 0.364, "median_distance_angstrom": 2.357}, "Te": {"number": 3.235, "median_distance_angstrom": 2.534}}, "Te": {"As": {"number": 0.162, "median_distance_angstrom": 2.651}, "Si": {"number": 1.017, "median_distance_angstrom": 2.534}, "Te": {"number": 0.895, "median_distance_angstrom": 2.826}}}, "spectrum": {"note": "Near and below the gap it includes the defect states that so fast a quench leaves.", "photon_energy_ev": [0.3, 0.8, 1.3, 1.8, 2.3, 2.8, 3.3, 3.8], "epsilon_2": [0.0, 2.108, 3.74, 7.813, 10.245, 11.259, 10.89, 9.822]}, "notes_on_the_results": {"remarks": ["Cell 1 gave no response to a field. Its gap in r²SCAN is under 0.25 eV, which is too narrow for a finite field.", "Cell 2 gave no response to a field. The electrons didn't reach self-consistency.", "HSE06's highest filled and lowest empty levels at Γ, which may be a defect's, lie 0.20, 0.56, 0.73, 0.63 eV apart in the cells. It puts the six levels on each side of the gap 0.35 eV further apart, on average, than r²SCAN does.", "The cells' own indices are 3.496, 3.726, 3.782, 3.891, and those cells' mean density is 4.840 g/cm³."]}, "run_times": ["melt and quench on a learned NEP in LAMMPS, and an anneal on PET-MAD-S 1.6, 6 runs (100 atoms): 736 to 1,353 s each on 4 vCPUs (AMD EPYC).", "r²SCAN+rVV10 relaxation in VASP, 6 runs (100 atoms): 618 to 2,383 s each on 16 vCPUs (AMD EPYC, Intel Xeon).", "r²SCAN response to a field in VASP, with no result, 2 runs: 90 to 13,207 s each on 16 vCPUs (AMD EPYC, Intel Xeon).", "r²SCAN+rVV10 elastic constants in VASP, 6 runs (100 atoms): 852 to 1,643 s each on 16 vCPUs (AMD EPYC, Intel Xeon).", "HSE06 levels in VASP, 4 runs (100 atoms): 161 to 282 s each on 16 vCPUs (AMD EPYC, Intel Xeon).", "r²SCAN optical spectrum in VASP, 4 runs (100 atoms): 482 to 1,272 s each on 16 vCPUs (AMD EPYC, Intel Xeon).", "r²SCAN response to a field in VASP, 2 runs (100 atoms): 1,967 to 2,248 s each on 16 vCPUs (Intel Xeon).", "r²SCAN+rVV10 force constants in VASP, 2 runs (100 atoms): 687 to 1,129 s each on 16 vCPUs (AMD EPYC)."]}